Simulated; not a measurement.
{"material": "amorphous Sr₀.₈Dy₀.₂O₁.₁ on GaN", "family": "amorphous insulators on GaN and silicon carbide", "design": {"channel": "GaN", "host": "Sr", "guest": "Dy", "share": 0.2, "nitrogen": 0}, "what": "one periodic stack of amorphous Sr₀.₈Dy₀.₂O₁.₁ and GaN(0001), with two interfaces", "formula": "Dy10Ga120Sr40H18N120O64", "method": "Quenched from the melt with the learned potential PET-MAD, and partly relaxed in r²SCAN (our DFT code) with the channel's inner planes held. The barriers use this stack's line-up, HSE06 edges for the channel, and dielectric-dependent PBE0 edges for the vibrating glass. The channel is two mirrored halves, whose backs are capped with hydrogen and face each other across a gap.", "check_against_measurements": {"summary": "Barriers for holes were compared with 18 photoemission values from three groups, mostly of simple oxides on GaN. A change of insulator within one group's values was 0.63 eV off, against 1.03 eV for predicting no change, but among the metal oxides alone it was hardly better than predicting no change. Barriers for electrons failed the same check (1.6 eV off, no better than no change), and oxynitrides, the interface's own dipole and the other properties are unchecked.", "properties": {"barrier for holes": {"bar": "missed, with an error in a change of 0.63 eV, where 0.5 was allowed and predicting no change gives 1.03", "least_change_taken_as_resolved": "0.65 eV"}}, "failed": {"barrier for electrons": "an error in a change of 1.63 eV, against a bar of 0.50 and 1.60 for predicting no change"}}, "known_limit": "Against 12 measured cases on GaN and SiC, ten of this method's conduction edges were within about 0.8 eV, as often high as low. MgO's was about 3 eV too low, and that of an oxide of Al and Ti 1.5 eV too high. So a change in the barrier for electrons between insulators was no better than predicting none. Where our DFT code holds a lanthanide's 4f shell in the core, it uses pslibrary's PAW files with an added f projector. That projector was set by agreement with VASP, so a repeat in VASP isn't wholly independent.", "caveats": ["The learned potential treated Dy as Y. DFT has Dy with its 4f shell in the core, so the edges leave out any 4f levels.", "By our own rule, a cell is partly crystallised if its cations' strongest Bragg peak is over half a perfect crystal's. Glassy ones have 0.15 to 0.4 of it, and some lie between.", "The hybrid's gaps of these glasses can miss those of real films by about 2 eV either way. Silica's is 9.9 eV against a measured 8.9 (Afanas'ev and Stesmans, 2000), and MgO's barriers on GaN are 2.3 eV for holes and 0.1 for electrons, against a measured 1.2 and 2.8 (Supardan and colleagues, 2019)."], "quench_ps": 13.8, "partly_crystallised": false, "strongest_bragg_peak_of_the_cations": 0.313, "barriers_ev": {"electrons": 1.83, "holes": -0.438}, "r2scan_gap_at_one_k_point_ev": 0.287, "largest_force_left_ev_angstrom": 0.346, "structure_from_learned_potential": {"lattice_angstrom": [[9.567, 5.524, 0.0], [-9.567, 5.524, 0.0], [0.0, 0.0, 52.141]], "sites_fractional": [["Ga", 0.0015, 0.5016, 0.5301], ["Ga", 0.1674, 0.827, 0.5397], ["Ga", 0.9991, 0.9964, 0.5322], ["Ga", 0.1689, 0.3462, 0.5404], ["Ga", 0.3422, 0.6719, 0.5394], ["Ga", 0.3349, 0.1653, 0.5303], ["Ga", 0.4951, 0.4942, 0.5396], ["Ga", 0.6642, 0.8296, 0.5326], ["Ga", 0.5031, 0.0088, 0.5401], ["Ga", 0.6742, 0.3361, 0.541], ["Ga", 0.8342, 0.6749, 0.5392], ["Ga", 0.8353, 0.1669, 0.5402], ["N", 0.173, 0.6663, 0.5251], ["N", 0.3299, 0.9953, 0.5253], ["N", 0.1661, 0.1709, 0.5277], ["N", 0.335, 0.5021, 0.5256], ["N", 0.5045, 0.8434, 0.5255], ["N", 0.5045, 0.3319, 0.5257], ["N", 0.6606, 0.6609, 0.5253], ["N", 0.8335, 0.9982, 0.5254], ["N", 0.6724, 0.1705, 0.5265], ["N", 0.8353, 0.5075, 0.526], ["N", 0.0064, 0.8347, 0.525], ["N", 0.9989, 0.3317, 0.5253], ["Ga", 0.1698, 0.6684, 0.4875], ["Ga", 0.3332, 0.9968, 0.4876], ["Ga", 0.1664, 0.169, 0.4872], ["Ga", 0.3341, 0.501, 0.4888], ["Ga", 0.499, 0.8346, 0.488], ["Ga", 0.5036, 0.3361, 0.4879], ["Ga", 0.6655, 0.6645, 0.4878], ["Ga", 0.8323, 0.0008, 0.4871], ["Ga", 0.6671, 0.1673, 0.4893], ["Ga", 0.8311, 0.5004, 0.4879], ["Ga", 0.0009, 0.8313, 0.4876], ["Ga", 0.9997, 0.3311, 0.4877], ["N", 0.0, 0.5, 0.476], ["N", 0.1667, 0.8333, 0.476], ["N", 0.0, 0.0, 0.476], ["N", 0.1667, 0.3333, 0.476], ["N", 0.3333, 0.6667, 0.476], ["N", 0.3333, 0.1667, 0.476], ["N", 0.5, 0.5, 0.476], ["N", 0.6667, 0.8333, 0.476], ["N", 0.5, 0.0, 0.476], ["N", 0.6667, 0.3333, 0.476], ["N", 0.8333, 0.6667, 0.476], ["N", 0.8333, 0.1667, 0.476], ["Ga", 0.0, 0.5, 0.4385], ["Ga", 0.1667, 0.8333, 0.4385], ["Ga", 0.0, 0.0, 0.4385], ["Ga", 0.1667, 0.3333, 0.4385], ["Ga", 0.3333, 0.6667, 0.4385], ["Ga", 0.3333, 0.1667, 0.4385], ["Ga", 0.5, 0.5, 0.4385], ["Ga", 0.6667, 0.8333, 0.4385], ["Ga", 0.5, 0.0, 0.4385], ["Ga", 0.6667, 0.3333, 0.4385], ["Ga", 0.8333, 0.6667, 0.4385], ["Ga", 0.8333, 0.1667, 0.4385], ["N", 0.1667, 0.6667, 0.4262], ["N", 0.3333, 1.0, 0.4262], ["N", 0.1667, 0.1667, 0.4262], ["N", 0.3333, 0.5, 0.4262], ["N", 0.5, 0.8333, 0.4262], ["N", 0.5, 0.3333, 0.4262], ["N", 0.6667, 0.6667, 0.4262], ["N", 0.8333, 1.0, 0.4262], ["N", 0.6667, 0.1667, 0.4262], ["N", 0.8333, 0.5, 0.4262], ["N", 0.0, 0.8333, 0.4262], ["N", 1.0, 0.3333, 0.4262], ["Ga", 0.1667, 0.6667, 0.3887], ["Ga", 0.3333, 1.0, 0.3887], ["Ga", 0.1667, 0.1667, 0.3887], ["Ga", 0.3333, 0.5, 0.3887], ["Ga", 0.5, 0.8333, 0.3887], ["Ga", 0.5, 0.3333, 0.3887], ["Ga", 0.6667, 0.6667, 0.3887], ["Ga", 0.8333, 1.0, 0.3887], ["Ga", 0.6667, 0.1667, 0.3887], ["Ga", 0.8333, 0.5, 0.3887], ["Ga", 0.0, 0.8333, 0.3887], ["Ga", 1.0, 0.3333, 0.3887], ["N", 0.0, 0.5, 0.3764], ["N", 0.1667, 0.8333, 0.3764], ["N", 0.0, 0.0, 0.3764], ["N", 0.1667, 0.3333, 0.3764], ["N", 0.3333, 0.6667, 0.3764], ["N", 0.3333, 0.1667, 0.3764], ["N", 0.5, 0.5, 0.3764], ["N", 0.6667, 0.8333, 0.3764], ["N", 0.5, 0.0, 0.3764], ["N", 0.6667, 0.3333, 0.3764], ["N", 0.8333, 0.6667, 0.3764], ["N", 0.8333, 0.1667, 0.3764], ["Ga", 0.0, 0.5, 0.3389], ["Ga", 0.1667, 0.8333, 0.3389], ["Ga", 0.0, 0.0, 0.3389], ["Ga", 0.1667, 0.3333, 0.3389], ["Ga", 0.3333, 0.6667, 0.3389], ["Ga", 0.3333, 0.1667, 0.3389], ["Ga", 0.5, 0.5, 0.3389], ["Ga", 0.6667, 0.8333, 0.3389], ["Ga", 0.5, 0.0, 0.3389], ["Ga", 0.6667, 0.3333, 0.3389], ["Ga", 0.8333, 0.6667, 0.3389], ["Ga", 0.8333, 0.1667, 0.3389], ["N", 0.1667, 0.6667, 0.3266], ["N", 0.3333, 1.0, 0.3266], ["N", 0.1667, 0.1667, 0.3266], ["N", 0.3333, 0.5, 0.3266], ["N", 0.5, 0.8333, 0.3266], ["N", 0.5, 0.3333, 0.3266], ["N", 0.6667, 0.6667, 0.3266], ["N", 0.8333, 1.0, 0.3266], ["N", 0.6667, 0.1667, 0.3266], ["N", 0.8333, 0.5, 0.3266], ["N", 0.0, 0.8333, 0.3266], ["N", 1.0, 0.3333, 0.3266], ["H", 0.3333, 1.0, 0.307], ["H", 0.1667, 0.1667, 0.307], ["H", 0.3333, 0.5, 0.307], ["H", 0.5, 0.8333, 0.307], ["H", 0.6667, 0.6667, 0.307], ["H", 0.6667, 0.1667, 0.307], ["H", 0.8333, 0.5, 0.307], ["H", 0.0, 0.8333, 0.307], ["H", 1.0, 0.3333, 0.307], ["Ga", 0.0082, 0.5088, 0.997], ["Ga", 0.1818, 0.8398, 0.9977], ["Ga", 0.9991, 0.9854, 0.9968], ["Ga", 0.1705, 0.334, 0.0065], ["Ga", 0.3426, 0.6712, 0.9964], ["Ga", 0.3401, 0.1702, 0.0081], ["Ga", 0.4902, 0.4839, 0.9986], ["Ga", 0.6714, 0.8387, 0.9966], ["Ga", 0.5081, 0.0244, 0.9995], ["Ga", 0.6689, 0.3275, 0.0074], ["Ga", 0.823, 0.6551, 0.9959], ["Ga", 0.8431, 0.1689, 0.9985], ["N", 0.1758, 0.6698, 0.0108], ["N", 0.3372, 0.0037, 0.0144], ["N", 0.1665, 0.1625, 0.0113], ["N", 0.3361, 0.5021, 0.0127], ["N", 0.505, 0.8458, 0.0095], ["N", 0.5066, 0.334, 0.0152], ["N", 0.6589, 0.6617, 0.0099], ["N", 0.8414, 0.0004, 0.0111], ["N", 0.6812, 0.1687, 0.0145], ["N", 0.8364, 0.4984, 0.0117], ["N", 0.0001, 0.8217, 0.0103], ["N", 0.0057, 0.3393, 0.0118], ["Ga", 0.1686, 0.6672, 0.0485], ["Ga", 0.3333, 0.997, 0.0512], ["Ga", 0.1637, 0.1639, 0.051], ["Ga", 0.3358, 0.5034, 0.0502], ["Ga", 0.5011, 0.8347, 0.0481], ["Ga", 0.5015, 0.3358, 0.0524], ["Ga", 0.6666, 0.6672, 0.0481], ["Ga", 0.8338, 0.9993, 0.0487], ["Ga", 0.6681, 0.1645, 0.0513], ["Ga", 0.8367, 0.5032, 0.0498], ["Ga", 1.0, 0.8309, 0.0482], ["Ga", 0.9981, 0.3344, 0.0499], ["N", 0.0, 0.5, 0.0621], ["N", 0.1667, 0.8333, 0.0621], ["N", 0.0, 0.0, 0.0621], ["N", 0.1667, 0.3333, 0.0621], ["N", 0.3333, 0.6667, 0.0621], ["N", 0.3333, 0.1667, 0.0621], ["N", 0.5, 0.5, 0.0621], ["N", 0.6667, 0.8333, 0.0621], ["N", 0.5, 0.0, 0.0621], ["N", 0.6667, 0.3333, 0.0621], ["N", 0.8333, 0.6667, 0.0621], ["N", 0.8333, 0.1667, 0.0621], ["Ga", 0.0, 0.5, 0.0996], ["Ga", 0.1667, 0.8333, 0.0996], ["Ga", 0.0, 0.0, 0.0996], ["Ga", 0.1667, 0.3333, 0.0996], ["Ga", 0.3333, 0.6667, 0.0996], ["Ga", 0.3333, 0.1667, 0.0996], ["Ga", 0.5, 0.5, 0.0996], ["Ga", 0.6667, 0.8333, 0.0996], ["Ga", 0.5, 0.0, 0.0996], ["Ga", 0.6667, 0.3333, 0.0996], ["Ga", 0.8333, 0.6667, 0.0996], ["Ga", 0.8333, 0.1667, 0.0996], ["N", 0.1667, 0.6667, 0.1119], ["N", 0.3333, 1.0, 0.1119], ["N", 0.1667, 0.1667, 0.1119], ["N", 0.3333, 0.5, 0.1119], ["N", 0.5, 0.8333, 0.1119], ["N", 0.5, 0.3333, 0.1119], ["N", 0.6667, 0.6667, 0.1119], ["N", 0.8333, 1.0, 0.1119], ["N", 0.6667, 0.1667, 0.1119], ["N", 0.8333, 0.5, 0.1119], ["N", 0.0, 0.8333, 0.1119], ["N", 1.0, 0.3333, 0.1119], ["Ga", 0.1667, 0.6667, 0.1494], ["Ga", 0.3333, 1.0, 0.1494], ["Ga", 0.1667, 0.1667, 0.1494], ["Ga", 0.3333, 0.5, 0.1494], ["Ga", 0.5, 0.8333, 0.1494], ["Ga", 0.5, 0.3333, 0.1494], ["Ga", 0.6667, 0.6667, 0.1494], ["Ga", 0.8333, 1.0, 0.1494], ["Ga", 0.6667, 0.1667, 0.1494], ["Ga", 0.8333, 0.5, 0.1494], ["Ga", 0.0, 0.8333, 0.1494], ["Ga", 1.0, 0.3333, 0.1494], ["N", 0.0, 0.5, 0.1617], ["N", 0.1667, 0.8333, 0.1617], ["N", 0.0, 0.0, 0.1617], ["N", 0.1667, 0.3333, 0.1617], ["N", 0.3333, 0.6667, 0.1617], ["N", 0.3333, 0.1667, 0.1617], ["N", 0.5, 0.5, 0.1617], ["N", 0.6667, 0.8333, 0.1617], ["N", 0.5, 0.0, 0.1617], ["N", 0.6667, 0.3333, 0.1617], ["N", 0.8333, 0.6667, 0.1617], ["N", 0.8333, 0.1667, 0.1617], ["Ga", 0.0, 0.5, 0.1992], ["Ga", 0.1667, 0.8333, 0.1992], ["Ga", 0.0, 0.0, 0.1992], ["Ga", 0.1667, 0.3333, 0.1992], ["Ga", 0.3333, 0.6667, 0.1992], ["Ga", 0.3333, 0.1667, 0.1992], ["Ga", 0.5, 0.5, 0.1992], ["Ga", 0.6667, 0.8333, 0.1992], ["Ga", 0.5, 0.0, 0.1992], ["Ga", 0.6667, 0.3333, 0.1992], ["Ga", 0.8333, 0.6667, 0.1992], ["Ga", 0.8333, 0.1667, 0.1992], ["N", 0.1667, 0.6667, 0.2115], ["N", 0.3333, 1.0, 0.2115], ["N", 0.1667, 0.1667, 0.2115], ["N", 0.3333, 0.5, 0.2115], ["N", 0.5, 0.8333, 0.2115], ["N", 0.5, 0.3333, 0.2115], ["N", 0.6667, 0.6667, 0.2115], ["N", 0.8333, 1.0, 0.2115], ["N", 0.6667, 0.1667, 0.2115], ["N", 0.8333, 0.5, 0.2115], ["N", 0.0, 0.8333, 0.2115], ["N", 1.0, 0.3333, 0.2115], ["H", 0.3333, 1.0, 0.2311], ["H", 0.1667, 0.1667, 0.2311], ["H", 0.3333, 0.5, 0.2311], ["H", 0.5, 0.8333, 0.2311], ["H", 0.6667, 0.6667, 0.2311], ["H", 0.6667, 0.1667, 0.2311], ["H", 0.8333, 0.5, 0.2311], ["H", 0.0, 0.8333, 0.2311], ["H", 1.0, 0.3333, 0.2311], ["Sr", 0.3455, 0.9977, 0.8734], ["Sr", 0.4938, 0.4765, 0.7826], ["O", 0.1629, 0.3763, 0.5742], ["O", 0.5333, 0.6026, 0.6276], ["Sr", 0.7624, 0.3416, 0.9488], ["O", 0.8578, 0.1489, 0.5736], ["O", 0.4724, 0.4323, 0.7364], ["O", 0.157, 0.8001, 0.7493], ["Sr", 0.9855, 0.0961, 0.8327], ["Sr", 0.0271, 0.5507, 0.5997], ["Sr", 0.2852, 0.147, 0.9472], ["O", 0.7947, 0.1502, 0.8406], ["Sr", 0.9214, 0.9655, 0.7159], ["Dy", 0.3401, 0.2446, 0.8342], ["Sr", 0.8217, 0.4448, 0.6591], ["O", 0.61, 0.7425, 0.7986], ["O", 0.1535, 0.1247, 0.7355], ["O", 0.1092, 0.7869, 0.8987], ["Sr", 0.591, 0.3239, 0.7135], ["O", 0.6881, 0.2207, 0.6835], ["O", 0.7032, 0.8588, 0.6847], ["O", 0.2408, 0.8842, 0.9646], ["O", 0.9468, 0.0363, 0.8949], ["O", 0.6138, 0.006, 0.7899], ["Sr", 0.5012, 0.7811, 0.656], ["Sr", 0.2289, 0.6452, 0.7124], ["O", 0.1176, 0.2225, 0.936], ["O", 0.8618, 0.1959, 0.964], ["Sr", 0.5841, 0.4014, 0.8847], ["O", 0.5368, 0.1248, 0.969], ["Sr", 0.5741, 0.6131, 0.945], ["O", 0.3649, 0.2338, 0.6826], ["Sr", 0.6047, 0.9947, 0.7107], ["Sr", 0.4779, 0.0909, 0.6582], ["O", 0.8464, 0.5671, 0.8545], ["O", 0.5335, 0.9647, 0.6261], ["O", 0.2458, 0.3277, 0.6248], ["O", 0.0353, 0.5123, 0.6834], ["O", 0.5424, 0.5952, 0.8991], ["Sr", 0.1646, 0.4538, 0.9422], ["O", 0.4957, 0.4698, 0.8392], ["Sr", 0.8203, 0.1919, 0.8869], ["Dy", 0.1561, 0.227, 0.8945], ["Dy", 0.7242, 0.8951, 0.7684], ["O", 0.2744, 0.0005, 0.6177], ["O", 0.7902, 0.8676, 0.846], ["O", 0.0469, 0.9277, 0.6825], ["Sr", 0.7303, 0.3381, 0.832], ["O", 0.6883, 0.0124, 0.9164], ["O", 0.6885, 0.8603, 0.9616], ["Sr", 0.1543, 0.0133, 0.7773], ["Sr", 0.9085, 0.3168, 0.7119], ["O", 0.4793, 0.0889, 0.7394], ["O", 0.6729, 0.5355, 0.6786], ["Sr", 0.7001, 0.1733, 0.6035], ["O", 0.942, 0.0162, 0.7874], ["O", 0.3643, 0.5151, 0.6826], ["Sr", 0.3627, 0.5503, 0.865], ["Sr", 0.0257, 0.7538, 0.9434], ["Sr", 0.8855, 0.621, 0.7572], ["Dy", 0.6366, 0.9229, 0.8276], ["Sr", 0.1735, 0.0922, 0.6505], ["O", 0.793, 0.7694, 0.7441], ["O", 0.7062, 0.4528, 0.792], ["O", 0.3865, 0.7041, 0.5726], ["O", 0.7788, 0.3716, 0.9043], ["O", 0.427, 0.3925, 0.9677], ["O", 0.1749, 0.0082, 0.8417], ["Sr", 0.4985, 0.9082, 0.9466], ["Sr", 0.4173, 0.2193, 0.5955], ["O", 0.3718, 0.6567, 0.9621], ["O", 0.0117, 0.9682, 0.9622], ["O", 0.4716, 0.4558, 0.5733], ["O", 0.9055, 0.6391, 0.6246], ["O", 0.6974, 0.3578, 0.575], ["Sr", 0.5915, 0.659, 0.715], ["Sr", 0.1617, 0.466, 0.6543], ["O", 0.7847, 0.6076, 0.962], ["O", 0.1946, 0.2918, 0.8534], ["O", 0.1483, 0.4028, 0.7292], ["O", 0.4833, 0.0406, 0.5732], ["Dy", 0.0268, 0.2174, 0.6047], ["O", 0.1536, 0.7855, 0.5731], ["Sr", 0.7221, 0.6442, 0.8261], ["O", 0.381, 0.8726, 0.6865], ["Dy", 0.4805, 0.4334, 0.6573], ["O", 0.5649, 0.32, 0.6304], ["O", 0.0057, 0.5196, 0.962], ["O", 0.2823, 0.2495, 0.7935], ["Dy", 0.2865, 0.3308, 0.7153], ["O", 0.4821, 0.8242, 0.8574], ["Sr", 0.246, 0.9728, 0.713], ["Sr", 0.0555, 0.2363, 0.7647], ["Sr", 0.3971, 0.8738, 0.7667], ["Sr", 0.6684, 0.8376, 0.8867], ["Dy", 0.3583, 0.5323, 0.5999], ["O", 0.2571, 0.6424, 0.6204], ["O", 0.5078, 0.2078, 0.8508], ["O", 0.8346, 0.7346, 0.5707], ["O", 0.1322, 0.4256, 0.8956], ["Dy", 0.8896, 0.0476, 0.9404], ["Sr", 0.9989, 0.5488, 0.8857], ["Sr", 0.9843, 0.8497, 0.8696], ["Sr", 0.8359, 0.7786, 0.66], ["Dy", 0.3547, 0.8621, 0.6013], ["O", 0.9442, 0.3359, 0.6233], ["Sr", 0.0233, 0.8579, 0.6015], ["Sr", 0.6687, 0.2262, 0.7686], ["O", 0.3345, 0.189, 0.9011], ["Sr", 0.6891, 0.5463, 0.601], ["O", 0.5155, 0.7962, 0.7407], ["O", 0.8027, 0.4054, 0.7377], ["O", 0.8279, 0.1015, 0.74], ["O", 0.9787, 0.0228, 0.6216]]}, "structure_after_r2scan": {"lattice_angstrom": [[9.567, 5.524, 0.0], [-9.567, 5.524, 0.0], [0.0, 0.0, 52.141]], "sites_fractional": [["Ga", 0.0024, 0.5021, 0.5312], ["Ga", 0.1625, 0.8229, 0.5396], ["Ga", 0.9977, 0.9957, 0.5329], ["Ga", 0.1662, 0.3427, 0.5405], ["Ga", 0.345, 0.6734, 0.5396], ["Ga", 0.3373, 0.1604, 0.5318], ["Ga", 0.4898, 0.4899, 0.5394], ["Ga", 0.6826, 0.8238, 0.54], ["Ga", 0.5014, 0.0046, 0.5411], ["Ga", 0.6763, 0.3387, 0.5417], ["Ga", 0.8285, 0.6769, 0.5382], ["Ga", 0.8309, 0.1632, 0.5406], ["N", 0.1739, 0.6661, 0.5251], ["N", 0.3278, 0.9894, 0.5252], ["N", 0.1685, 0.1689, 0.5279], ["N", 0.3309, 0.5002, 0.5257], ["N", 0.5163, 0.8421, 0.5279], ["N", 0.5038, 0.3294, 0.5263], ["N", 0.654, 0.6521, 0.5243], ["N", 0.8338, 0.9987, 0.5256], ["N", 0.669, 0.1704, 0.527], ["N", 0.8373, 0.5105, 0.5263], ["N", 0.0032, 0.833, 0.5248], ["N", 0.9959, 0.3301, 0.5257], ["Ga", 0.1699, 0.6682, 0.4878], ["Ga", 0.3331, 0.9964, 0.4879], ["Ga", 0.1668, 0.1686, 0.4878], ["Ga", 0.3337, 0.5011, 0.4889], ["Ga", 0.5033, 0.8354, 0.49], ["Ga", 0.5034, 0.3359, 0.4884], ["Ga", 0.6642, 0.6653, 0.488], ["Ga", 0.8306, 0.9995, 0.4881], ["Ga", 0.6666, 0.1672, 0.4897], ["Ga", 0.8315, 0.5011, 0.4883], ["Ga", 0.0007, 0.8317, 0.4877], ["Ga", 0.999, 0.3308, 0.4881], ["N", 0.0, 0.5, 0.476], ["N", 0.1667, 0.8333, 0.476], ["N", 0.0, 0.0, 0.476], ["N", 0.1667, 0.3333, 0.476], ["N", 0.3333, 0.6667, 0.476], ["N", 0.3333, 0.1667, 0.476], ["N", 0.5, 0.5, 0.476], ["N", 0.6667, 0.8333, 0.476], ["N", 0.5, 0.0, 0.476], ["N", 0.6667, 0.3333, 0.476], ["N", 0.8333, 0.6667, 0.476], ["N", 0.8333, 0.1667, 0.476], ["Ga", 0.0, 0.5, 0.4385], ["Ga", 0.1667, 0.8333, 0.4385], ["Ga", 0.0, 0.0, 0.4385], ["Ga", 0.1667, 0.3333, 0.4385], ["Ga", 0.3333, 0.6667, 0.4385], ["Ga", 0.3333, 0.1667, 0.4385], ["Ga", 0.5, 0.5, 0.4385], ["Ga", 0.6667, 0.8333, 0.4385], ["Ga", 0.5, 0.0, 0.4385], ["Ga", 0.6667, 0.3333, 0.4385], ["Ga", 0.8333, 0.6667, 0.4385], ["Ga", 0.8333, 0.1667, 0.4385], ["N", 0.1667, 0.6667, 0.4262], ["N", 0.3333, 1.0, 0.4262], ["N", 0.1667, 0.1667, 0.4262], ["N", 0.3333, 0.5, 0.4262], ["N", 0.5, 0.8333, 0.4262], ["N", 0.5, 0.3333, 0.4262], ["N", 0.6667, 0.6667, 0.4262], ["N", 0.8333, 1.0, 0.4262], ["N", 0.6667, 0.1667, 0.4262], ["N", 0.8333, 0.5, 0.4262], ["N", 0.0, 0.8333, 0.4262], ["N", 1.0, 0.3333, 0.4262], ["Ga", 0.1667, 0.6667, 0.3887], ["Ga", 0.3333, 1.0, 0.3887], ["Ga", 0.1667, 0.1667, 0.3887], ["Ga", 0.3333, 0.5, 0.3887], ["Ga", 0.5, 0.8333, 0.3887], ["Ga", 0.5, 0.3333, 0.3887], ["Ga", 0.6667, 0.6667, 0.3887], ["Ga", 0.8333, 1.0, 0.3887], ["Ga", 0.6667, 0.1667, 0.3887], ["Ga", 0.8333, 0.5, 0.3887], ["Ga", 0.0, 0.8333, 0.3887], ["Ga", 1.0, 0.3333, 0.3887], ["N", 0.0, 0.5, 0.3764], ["N", 0.1667, 0.8333, 0.3764], ["N", 0.0, 0.0, 0.3764], ["N", 0.1667, 0.3333, 0.3764], ["N", 0.3333, 0.6667, 0.3764], ["N", 0.3333, 0.1667, 0.3764], ["N", 0.5, 0.5, 0.3764], ["N", 0.6667, 0.8333, 0.3764], ["N", 0.5, 0.0, 0.3764], ["N", 0.6667, 0.3333, 0.3764], ["N", 0.8333, 0.6667, 0.3764], ["N", 0.8333, 0.1667, 0.3764], ["Ga", 0.0, 0.5, 0.3389], ["Ga", 0.1667, 0.8333, 0.3389], ["Ga", 0.0, 0.0, 0.3389], ["Ga", 0.1667, 0.3333, 0.3389], ["Ga", 0.3333, 0.6667, 0.3389], ["Ga", 0.3333, 0.1667, 0.3389], ["Ga", 0.5, 0.5, 0.3389], ["Ga", 0.6667, 0.8333, 0.3389], ["Ga", 0.5, 0.0, 0.3389], ["Ga", 0.6667, 0.3333, 0.3389], ["Ga", 0.8333, 0.6667, 0.3389], ["Ga", 0.8333, 0.1667, 0.3389], ["N", 0.1667, 0.6667, 0.3266], ["N", 0.3333, 1.0, 0.3266], ["N", 0.1667, 0.1667, 0.3266], ["N", 0.3333, 0.5, 0.3266], ["N", 0.5, 0.8333, 0.3266], ["N", 0.5, 0.3333, 0.3266], ["N", 0.6667, 0.6667, 0.3266], ["N", 0.8333, 1.0, 0.3266], ["N", 0.6667, 0.1667, 0.3266], ["N", 0.8333, 0.5, 0.3266], ["N", 0.0, 0.8333, 0.3266], ["N", 1.0, 0.3333, 0.3266], ["H", 0.3333, 1.0, 0.307], ["H", 0.1667, 0.1667, 0.307], ["H", 0.3333, 0.5, 0.307], ["H", 0.5, 0.8333, 0.307], ["H", 0.6667, 0.6667, 0.307], ["H", 0.6667, 0.1667, 0.307], ["H", 0.8333, 0.5, 0.307], ["H", 0.0, 0.8333, 0.307], ["H", 1.0, 0.3333, 0.307], ["Ga", 0.0028, 0.5071, 0.9974], ["Ga", 0.1791, 0.8435, 0.998], ["Ga", 0.9968, 0.9878, 0.9972], ["Ga", 0.1749, 0.3308, 0.0036], ["Ga", 0.3356, 0.6684, 0.9979], ["Ga", 0.3604, 0.1881, 0.9991], ["Ga", 0.486, 0.4836, 0.0023], ["Ga", 0.6682, 0.8392, 0.9973], ["Ga", 0.5041, 0.0259, 0.0038], ["Ga", 0.6576, 0.3188, 0.0047], ["Ga", 0.8153, 0.6496, 0.9969], ["Ga", 0.8376, 0.1687, 0.9991], ["N", 0.1707, 0.671, 0.011], ["N", 0.3317, 0.0091, 0.0141], ["N", 0.1696, 0.1597, 0.0104], ["N", 0.3317, 0.5036, 0.0137], ["N", 0.5007, 0.8456, 0.01], ["N", 0.5091, 0.3399, 0.0169], ["N", 0.6557, 0.6636, 0.0106], ["N", 0.8379, 0.0003, 0.0113], ["N", 0.6801, 0.1679, 0.0158], ["N", 0.8296, 0.4921, 0.0115], ["N", 0.9945, 0.8201, 0.0099], ["N", 0.0076, 0.338, 0.0106], ["Ga", 0.1674, 0.6676, 0.0485], ["Ga", 0.3316, 0.0004, 0.0504], ["Ga", 0.1664, 0.1633, 0.049], ["Ga", 0.3334, 0.5017, 0.0506], ["Ga", 0.5004, 0.8347, 0.0485], ["Ga", 0.5, 0.3334, 0.0524], ["Ga", 0.6659, 0.6669, 0.0486], ["Ga", 0.834, 1.0, 0.0487], ["Ga", 0.6688, 0.1665, 0.0518], ["Ga", 0.8337, 0.5002, 0.0491], ["Ga", 0.9992, 0.8308, 0.048], ["Ga", 0.0, 0.3345, 0.049], ["N", 0.0, 0.5, 0.0621], ["N", 0.1667, 0.8333, 0.0621], ["N", 0.0, 0.0, 0.0621], ["N", 0.1667, 0.3333, 0.0621], ["N", 0.3333, 0.6667, 0.0621], ["N", 0.3333, 0.1667, 0.0621], ["N", 0.5, 0.5, 0.0621], ["N", 0.6667, 0.8333, 0.0621], ["N", 0.5, 0.0, 0.0621], ["N", 0.6667, 0.3333, 0.0621], ["N", 0.8333, 0.6667, 0.0621], ["N", 0.8333, 0.1667, 0.0621], ["Ga", 0.0, 0.5, 0.0996], ["Ga", 0.1667, 0.8333, 0.0996], ["Ga", 0.0, 0.0, 0.0996], ["Ga", 0.1667, 0.3333, 0.0996], ["Ga", 0.3333, 0.6667, 0.0996], ["Ga", 0.3333, 0.1667, 0.0996], ["Ga", 0.5, 0.5, 0.0996], ["Ga", 0.6667, 0.8333, 0.0996], ["Ga", 0.5, 0.0, 0.0996], ["Ga", 0.6667, 0.3333, 0.0996], ["Ga", 0.8333, 0.6667, 0.0996], ["Ga", 0.8333, 0.1667, 0.0996], ["N", 0.1667, 0.6667, 0.1119], ["N", 0.3333, 1.0, 0.1119], ["N", 0.1667, 0.1667, 0.1119], ["N", 0.3333, 0.5, 0.1119], ["N", 0.5, 0.8333, 0.1119], ["N", 0.5, 0.3333, 0.1119], ["N", 0.6667, 0.6667, 0.1119], ["N", 0.8333, 1.0, 0.1119], ["N", 0.6667, 0.1667, 0.1119], ["N", 0.8333, 0.5, 0.1119], ["N", 0.0, 0.8333, 0.1119], ["N", 1.0, 0.3333, 0.1119], ["Ga", 0.1667, 0.6667, 0.1494], ["Ga", 0.3333, 1.0, 0.1494], ["Ga", 0.1667, 0.1667, 0.1494], ["Ga", 0.3333, 0.5, 0.1494], ["Ga", 0.5, 0.8333, 0.1494], ["Ga", 0.5, 0.3333, 0.1494], ["Ga", 0.6667, 0.6667, 0.1494], ["Ga", 0.8333, 1.0, 0.1494], ["Ga", 0.6667, 0.1667, 0.1494], ["Ga", 0.8333, 0.5, 0.1494], ["Ga", 0.0, 0.8333, 0.1494], ["Ga", 1.0, 0.3333, 0.1494], ["N", 0.0, 0.5, 0.1617], ["N", 0.1667, 0.8333, 0.1617], ["N", 0.0, 0.0, 0.1617], ["N", 0.1667, 0.3333, 0.1617], ["N", 0.3333, 0.6667, 0.1617], ["N", 0.3333, 0.1667, 0.1617], ["N", 0.5, 0.5, 0.1617], ["N", 0.6667, 0.8333, 0.1617], ["N", 0.5, 0.0, 0.1617], ["N", 0.6667, 0.3333, 0.1617], ["N", 0.8333, 0.6667, 0.1617], ["N", 0.8333, 0.1667, 0.1617], ["Ga", 0.0, 0.5, 0.1992], ["Ga", 0.1667, 0.8333, 0.1992], ["Ga", 0.0, 0.0, 0.1992], ["Ga", 0.1667, 0.3333, 0.1992], ["Ga", 0.3333, 0.6667, 0.1992], ["Ga", 0.3333, 0.1667, 0.1992], ["Ga", 0.5, 0.5, 0.1992], ["Ga", 0.6667, 0.8333, 0.1992], ["Ga", 0.5, 0.0, 0.1992], ["Ga", 0.6667, 0.3333, 0.1992], ["Ga", 0.8333, 0.6667, 0.1992], ["Ga", 0.8333, 0.1667, 0.1992], ["N", 0.1667, 0.6667, 0.2115], ["N", 0.3333, 1.0, 0.2115], ["N", 0.1667, 0.1667, 0.2115], ["N", 0.3333, 0.5, 0.2115], ["N", 0.5, 0.8333, 0.2115], ["N", 0.5, 0.3333, 0.2115], ["N", 0.6667, 0.6667, 0.2115], ["N", 0.8333, 1.0, 0.2115], ["N", 0.6667, 0.1667, 0.2115], ["N", 0.8333, 0.5, 0.2115], ["N", 0.0, 0.8333, 0.2115], ["N", 1.0, 0.3333, 0.2115], ["H", 0.3333, 1.0, 0.2311], ["H", 0.1667, 0.1667, 0.2311], ["H", 0.3333, 0.5, 0.2311], ["H", 0.5, 0.8333, 0.2311], ["H", 0.6667, 0.6667, 0.2311], ["H", 0.6667, 0.1667, 0.2311], ["H", 0.8333, 0.5, 0.2311], ["H", 0.0, 0.8333, 0.2311], ["H", 1.0, 0.3333, 0.2311], ["Sr", 0.2952, 0.9922, 0.8749], ["Sr", 0.4529, 0.4599, 0.7815], ["O", 0.1499, 0.3583, 0.5744], ["O", 0.5057, 0.5965, 0.6276], ["Sr", 0.7509, 0.3543, 0.9486], ["O", 0.8341, 0.1412, 0.5745], ["O", 0.4346, 0.4208, 0.736], ["O", 0.1202, 0.8043, 0.7519], ["Sr", 0.941, 0.0863, 0.8322], ["Sr", 0.9929, 0.5419, 0.5997], ["Sr", 0.233, 0.1375, 0.9454], ["O", 0.7446, 0.1329, 0.8413], ["Sr", 0.8856, 0.9585, 0.7163], ["Dy", 0.2951, 0.2364, 0.8353], ["Sr", 0.7931, 0.4411, 0.6604], ["O", 0.5698, 0.7339, 0.7994], ["O", 0.1192, 0.1178, 0.7353], ["O", 0.0651, 0.778, 0.8998], ["Sr", 0.5579, 0.3153, 0.7141], ["O", 0.66, 0.2188, 0.6837], ["O", 0.6692, 0.8496, 0.6849], ["O", 0.2325, 0.8894, 0.9643], ["O", 0.9041, 0.0333, 0.897], ["O", 0.5737, 0.9951, 0.7903], ["Sr", 0.4696, 0.7749, 0.6562], ["Sr", 0.2089, 0.635, 0.7117], ["O", 0.0788, 0.2268, 0.9365], ["O", 0.8119, 0.178, 0.965], ["Sr", 0.5512, 0.4017, 0.8836], ["O", 0.5237, 0.1765, 0.9777], ["Sr", 0.5496, 0.6034, 0.9471], ["O", 0.3339, 0.2267, 0.6822], ["Sr", 0.5738, 0.9876, 0.7111], ["Sr", 0.4509, 0.086, 0.6589], ["O", 0.7938, 0.5517, 0.856], ["O", 0.5026, 0.9603, 0.6261], ["O", 0.2249, 0.3207, 0.6247], ["O", 0.0069, 0.5043, 0.6834], ["O", 0.5087, 0.5893, 0.9025], ["Sr", 0.1511, 0.4674, 0.9401], ["O", 0.456, 0.4582, 0.8425], ["Sr", 0.7624, 0.1737, 0.8868], ["Dy", 0.1112, 0.2247, 0.8937], ["Dy", 0.6863, 0.8862, 0.769], ["O", 0.2389, 0.9889, 0.6171], ["O", 0.7455, 0.856, 0.8475], ["O", 0.0093, 0.9162, 0.6831], ["Sr", 0.6794, 0.3199, 0.8316], ["O", 0.6453, 0.0009, 0.9182], ["O", 0.67, 0.8505, 0.9623], ["Sr", 0.114, 0.0022, 0.7768], ["Sr", 0.8794, 0.3129, 0.7127], ["O", 0.4478, 0.0808, 0.739], ["O", 0.6406, 0.528, 0.6782], ["Sr", 0.6721, 0.1723, 0.6037], ["O", 0.9008, 0.0058, 0.7878], ["O", 0.3317, 0.5081, 0.6826], ["Sr", 0.3211, 0.5432, 0.865], ["Sr", 0.0057, 0.7516, 0.9445], ["Sr", 0.8515, 0.6156, 0.758], ["Dy", 0.592, 0.9073, 0.8278], ["Sr", 0.1408, 0.0777, 0.6522], ["O", 0.7567, 0.7626, 0.7448], ["O", 0.6634, 0.4399, 0.7925], ["O", 0.3651, 0.7027, 0.5734], ["O", 0.7481, 0.3668, 0.9045], ["O", 0.3798, 0.3517, 0.9746], ["O", 0.1274, 0.0076, 0.8461], ["Sr", 0.4758, 0.9028, 0.9498], ["Sr", 0.3629, 0.2157, 0.5983], ["O", 0.3581, 0.6508, 0.9635], ["O", 0.9892, 0.9674, 0.9621], ["O", 0.4568, 0.4553, 0.5733], ["O", 0.8768, 0.6401, 0.623], ["O", 0.7221, 0.3837, 0.5749], ["Sr", 0.5596, 0.6506, 0.7154], ["Sr", 0.1311, 0.4584, 0.6541], ["O", 0.7619, 0.5947, 0.9634], ["O", 0.1475, 0.2867, 0.853], ["O", 0.1193, 0.3972, 0.73], ["O", 0.4634, 0.0428, 0.573], ["Dy", 0.0019, 0.2119, 0.605], ["O", 0.12, 0.7735, 0.5727], ["Sr", 0.6777, 0.632, 0.8262], ["O", 0.3532, 0.8691, 0.6861], ["Dy", 0.4473, 0.4264, 0.6577], ["O", 0.5355, 0.3162, 0.6292], ["O", 0.9944, 0.5226, 0.9626], ["O", 0.2409, 0.239, 0.7948], ["Dy", 0.2506, 0.3203, 0.7148], ["O", 0.4397, 0.8085, 0.8582], ["Sr", 0.2116, 0.9628, 0.7138], ["Sr", 0.0232, 0.2276, 0.7648], ["Sr", 0.3613, 0.8657, 0.7664], ["Sr", 0.6209, 0.8263, 0.8877], ["Dy", 0.334, 0.5291, 0.6001], ["O", 0.2315, 0.6365, 0.62], ["O", 0.462, 0.1961, 0.8523], ["O", 0.8024, 0.7793, 0.5649], ["O", 0.108, 0.4327, 0.8953], ["Dy", 0.8558, 0.0418, 0.9406], ["Sr", 0.961, 0.5425, 0.8842], ["Sr", 0.9346, 0.8417, 0.8715], ["Sr", 0.8002, 0.7721, 0.6598], ["Dy", 0.3274, 0.8574, 0.6012], ["O", 0.9196, 0.3295, 0.6235], ["Sr", 0.9942, 0.8569, 0.6005], ["Sr", 0.6405, 0.2138, 0.7682], ["O", 0.2859, 0.1861, 0.9011], ["Sr", 0.6582, 0.5364, 0.602], ["O", 0.4796, 0.7865, 0.7403], ["O", 0.7708, 0.4001, 0.7381], ["O", 0.7907, 0.095, 0.7409], ["O", 0.9542, 0.0188, 0.6222]]}, "definitions": "The barrier for holes is the channel's valence edge less the insulator's, and that for electrons is the insulator's conduction edge less the channel's. By our own rule, the glass's valence edge passes over one filled level for every 20 anions, which in oxides usually puts it 0.2 to 0.7 eV under the highest, and with nitrogen can put it further. Its conduction edge passes over up to as many empty levels that are spread over fewer than ten atoms.", "run_times": ["r²SCAN and HSE06 on the channel's crystal in our DFT code (4 atoms): 11 s on 16 vCPUs (Intel Xeon).", "melt, quench and vibrations of the glass with PET-MAD, 6 runs (105 atoms): 1,818 to 2,003 s each on 4 vCPUs (AMD EPYC).", "r²SCAN relaxation of the glass in our DFT code, 6 runs (105 atoms): 245 to 2,579 s each on 16 vCPUs (Intel Xeon).", "levels of the glass in our DFT code, once with HSE06 and twice with dielectric-dependent PBE0, 6 runs (105 atoms): 452 to 1,452 s each on 16 vCPUs (Intel Xeon).", "melt and quench of the insulator on the channel with PET-MAD, 10 runs (282 atoms): 1,209 to 2,496 s each on 16 vCPUs (AMD EPYC).", "r²SCAN relaxation of the stack in our DFT code, 10 runs (372 atoms): 518 to 2,574 s each on 16 vCPUs (Intel Xeon)."]}